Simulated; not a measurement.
{"formula": "Ce6Si4S17", "space_group": "P-1", "property": "a calculation that gave no result", "of": "relaxed structure and ground state", "method": {"name": "rVV10", "program": "VASP 6.6.1", "in_general": "The crystal is relaxed with density functional theory in VASP, a plane-wave PAW code, using rVV10, a nonlocal van der Waals functional, with spin. DFT starts from a learned potential's guess (PET-MAD or PET-OMat) where that lies near the starting structure, and from the starting structure too where the guess goes far. A few collinear magnetic orders are tried wherever a moment survives, and the relaxation keeps the starting symmetry unless such an order lowers it. All this is at 0 K, for perfectly ordered crystals, without zero-point energy, spin–orbit coupling or a Hubbard U. VASP gives the energies, forces and stresses, and our own optimiser moves the atoms and the cell, with the stress corrected for the finite cutoff."}, "notes": ["Its times may leave out other runs that it had begun."], "structure": {"relaxed_in": null, "starting_structure": "a measured one from the Crystallography Open Database", "before_relaxation": {"space_group": "P-1", "cell": {"a": 8.958, "b": 10.002, "c": 14.265, "alpha": 82.19, "beta": 86.89, "gamma": 89.51}, "sites": [["Ce", "2i", 0.0225, 0.2687, 0.4591], ["Ce", "2i", 0.0816, 0.5789, 0.1666], ["Ce", "2i", 0.1061, 0.8846, 0.8183], ["Ce", "2i", 0.3303, 0.9135, 0.3421], ["Ce", "2i", 0.372, 0.569, 0.6733], ["Ce", "2i", 0.4467, 0.2395, 0.0006], ["Si", "2i", 0.2311, 0.9382, 0.0987], ["Si", "2i", 0.25, 0, 0.5846], ["Si", "2i", 0.2513, 0.559, 0.9227], ["Si", "2i", 0.2735, 0.5567, 0.3949], ["S", "2i", 0.0097, 0.8719, 0.1133], ["S", "2i", 0.0137, 0.9964, 0.6229], ["S", "2i", 0.0422, 0.6473, 0.9524], ["S", "2i", 0.0718, 0.6453, 0.721], ["S", "2i", 0.1059, 0.7, 0.346], ["S", "2i", 0.1841, 0.4821, 0.5327], ["S", "2i", 0.2477, 0.1134, 0.1681], ["S", "2i", 0.2585, 0.3851, 0.8502], ["S", "2i", 0.2946, 0.8095, 0.5402], ["S", "2i", 0.2972, 0.4107, 0.3047], ["S", "2i", 0.3117, 0.1351, 0.4627], ["S", "2i", 0.3215, 0.9808, 0.9572], ["S", "2i", 0.3407, 0.5015, 0.0567], ["S", "2i", 0.3555, 0.0297, 0.7074], ["S", "2i", 0.3674, 0.7844, 0.1666], ["S", "2i", 0.3855, 0.7114, 0.8395], ["S", "2i", 0.4818, 0.652, 0.3981]]}}, "notes_on_the_results": {"notes": ["The electrons did not reach self-consistency."]}, "run_times": {"this_calculation": ["The learned potential PET-MAD, first guess at the structure, which DFT may not use (54 atoms): 14 s on 4 vCPUs (Intel Xeon).", "VASP, rVV10 single point, with its SCF unconverged, 2 runs (54 atoms, 4 k-points, spin-polarised, light settings): 2.0 to 2.6 h each on 32 vCPUs.", "VASP, check of an input that wasn't run, unfinished: 1 s on 32 vCPUs (AMD EPYC).", "Together these used 149 vCPU-hours."]}}